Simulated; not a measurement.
{"formula": "CdF2", "space_group": "Fm-3m", "property": "sound speeds, the Debye temperature, and rough estimates of the thermal conductivity", "method": {"name": "Christoffel's equation for sound, starting from the crystal as relaxed in optB86b-vdW", "program": "VASP 6.6.1", "run_in": "optB86b-vdW", "by_quantity": ["Debye temperature, longitudinal speed of sound, transverse speed of sound: optB86b-vdW, from the elastic constants"], "in_general": "The elastic constants, from strained cells in the ground state's own method, give the speeds and the Debye temperature. Cahill's model gives the conductivity of a glass, and Slack's formula a rough one for the crystal, with no scattering calculated and the anharmonicity guessed from Poisson's ratio. In our test on 51 measured crystals, with r²SCAN's elastic constants, Slack's was typically off by a factor of 2.6, either way. The ground state's own program gives the stresses. Our own scripts fit the elastic constants to them, and apply the published formulas."}, "values": {"longitudinal_sound_speed_of_a_polycrystal_in_km/s": 4.81, "shear_sound_speed_of_a_polycrystal_in_km/s": 2.19, "Debye_mean_of_the_sound_speeds_in_km/s": 2.42, "highest_sound_speed_in_any_direction_in_km/s": 5.31, "lowest_sound_speed_in_any_direction_in_km/s": 1.78, "acoustic_impedance_of_a_polycrystal_in_MRayl": 30.2, "Debye_temperature_from_the_elastic_constants_in_K": 304, "least_lattice_thermal_conductivity_at_300_K_by_Cahill's_model_in_W/(m_K)": 0.83, "lattice_thermal_conductivity_at_300_K_by_Slack's_formula_in_W/(m_K)": 3.0}, "structure": {"cell": {"a": 5.418}, "sites": [["Cd", "4a", 0, 0, 0], ["F", "8c", 0.25, 0.25, 0.25]], "relaxed_in": "optB86b-vdW", "starting_structure": "a measured one from the Crystallography Open Database"}, "notes_on_the_results": {"notes": ["Sound, from the elastic constants by VASP's optB86b-vdW: in a polycrystal 4.81 km/s lengthwise and 2.19 in shear, from a bulk modulus of 105 GPa, a shear modulus of 30.1 GPa and a density of 6.28 g/cm³. Its acoustic impedance is 30.2 MRayl.", "The three waves' speeds in km/s are 5.31, 1.78 and 1.78 along a. Over all directions they range from 1.78 to 5.31.", "Debye temperature: 304 K, from a mean speed of 2.42 km/s, which is over the single crystal's directions and weights the slowest waves most.", "Cahill's model gives 0.83 W/(m K) at 300 K for the conductivity that its lattice would have as a glass, which is roughly the least that it could have.", "Slack's formula gives 3 W/(m K) at 300 K, for 3 atoms in the primitive cell and a Grüneisen parameter of 2.30, which is only guessed from Poisson's ratio, 0.37. No scattering of phonons was calculated."]}, "run_times": {"this_calculation": ["The learned potential PET-OMat, finite-difference Hessian to precondition DFT's relaxation, 2 runs (3 atoms): 10 to 11 s each on 4 vCPUs (AMD EPYC).", "VASP, optB86b-vdW relaxation in a fixed cell for the elastic constants, 2 runs (3 atoms, 432 k-points, 2 steps): 26 to 37 s each on 16 vCPUs (AMD EPYC).", "Together these used 18 vCPU-minutes."]}}